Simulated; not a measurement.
{"formula": "C21H44LiN3Si2", "space_group": "P1", "property": "band gap", "method": {"name": "HSE06, without phonons or spin–orbit coupling, but for the values that name the coupling", "program": "dft", "known_error": "In our tests on crystals of molecules or rare-gas atoms, HSE06's gap was 2 to 4.6 eV narrower than our G₀W₀'s and 3.8 narrower than one measured band gap, though 0.3 above one edge of absorption."}, "notes": ["Coordinates of k are in the reciprocal axes of the conventional cell."], "values": {"band_gap_eV": 4.76, "gap_type": "indirect, but nearly direct", "valence_top_at": "zone-boundary point k = (0, 0, 0.5)", "conduction_bottom_at": "Γ", "least_direct_gap_eV": 4.78, "least_direct_gap_at": "Γ", "band_gap_with_spin_orbit_eV": 4.76}, "structure": {"cell": {"a": 7.536, "b": 8.944, "c": 10.313, "alpha": 111.68, "beta": 106.43, "gamma": 97.82}, "sites": [["Li", "1a", -0.0009, 0.005, -0.0017], ["Si", "1a", 0.0099, 0.2351, 0.2902], ["Si", "1a", 0.1956, 0.9578, 0.2863], ["C", "1a", 0.0176, 0.787, 0.2864], ["C", "1a", 0.105, 0.3203, 0.8451], ["C", "1a", 0.1517, 0.8293, 0.7887], ["C", "1a", 0.2066, 0.4332, 0.425], ["C", "1a", 0.2563, 0.2974, 0.9652], ["C", "1a", 0.2898, 0.1256, 0.903], ["C", "1a", 0.3424, 0.8434, 0.1833], ["C", "1a", 0.363, 0.0802, 0.488], ["C", "1a", 0.4993, 0.6263, 0.8648], ["C", "1a", 0.598, 0.486, 0.8327], ["C", "1a", 0.6465, 0.7953, 0.9332], ["C", "1a", 0.6629, 0.8413, 0.716], ["C", "1a", 0.708, 0.5011, 0.7331], ["C", "1a", 0.7894, 0.8587, 0.6267], ["C", "1a", 0.8477, 0.6969, 0.5697], ["C", "1a", 0.8499, 0.2923, 0.1476], ["C", "1a", 0.8543, 0.6717, 0.806], ["C", "1a", 0.8629, 0.1954, 0.4011], ["C", "1a", 0.9245, 0.1745, 0.7704], ["C", "1a", 0.9705, 0.0075, 0.7118], ["C", "1a", 0.9711, 0.683, 0.708], ["N", "1a", 0.0924, 0.0739, 0.2073], ["N", "1a", 0.1099, 0.9924, 0.837], ["N", "1a", 0.7657, 0.8129, 0.8454], ["H", "1a", 0.0185, 0.5686, 0.6753], ["H", "1a", 0.0394, 0.0055, 0.6296], ["H", "1a", 0.0709, 0.4389, 0.894], ["H", "1a", 0.0909, 0.7201, 0.3451], ["H", "1a", 0.1502, 0.5388, 0.4728], ["H", "1a", 0.1626, 0.3267, 0.7601], ["H", "1a", 0.2098, 0.3114, 0.0596], ["H", "1a", 0.2325, 0.8192, 0.7128], ["H", "1a", 0.2453, 0.8232, 0.8882], ["H", "1a", 0.2495, 0.7409, 0.0755], ["H", "1a", 0.2985, 0.4687, 0.3699], ["H", "1a", 0.2973, 0.4132, 0.5172], ["H", "1a", 0.2893, 0.1504, 0.557], ["H", "1a", 0.3558, 0.1145, 0.8179], ["H", "1a", 0.3925, 0.3927, 0.0099], ["H", "1a", 0.3887, 0.1067, 0.9926], ["H", "1a", 0.3892, 0.6078, 0.7605], ["H", "1a", 0.4175, -0.0027, 0.5359], ["H", "1a", 0.4298, 0.7876, 0.2469], ["H", "1a", 0.4393, 0.926, 0.1617], ["H", "1a", 0.4266, 0.6255, 0.9425], ["H", "1a", 0.4864, 0.1697, 0.4982], ["H", "1a", 0.4939, 0.3636, 0.7791], ["H", "1a", 0.5321, 0.7392, 0.6384], ["H", "1a", 0.5765, 0.8967, 0.9504], ["H", "1a", 0.6064, 0.4821, 0.6253], ["H", "1a", 0.6158, 0.9542, 0.7591], ["H", "1a", 0.6976, 0.4955, 0.9382], ["H", "1a", 0.7027, 0.8784, 0.5324], ["H", "1a", 0.7208, 0.5901, 0.502], ["H", "1a", 0.7446, 0.8179, 0.0438], ["H", "1a", 0.7387, 0.184, 0.0543], ["H", "1a", 0.7416, 0.0839, 0.3324], ["H", "1a", 0.7838, 0.4047, 0.7093], ["H", "1a", 0.7757, 0.3797, 0.2007], ["H", "1a", 0.8054, 0.3005, 0.4482], ["H", "1a", 0.82, 0.1821, 0.6765], ["H", "1a", 0.8545, 0.1793, 0.8511], ["H", "1a", 0.9301, 0.7004, 0.4985], ["H", "1a", 0.9317, 0.3549, 0.101], ["H", "1a", 0.9193, 0.8374, 0.3402], ["H", "1a", 0.9533, 0.6847, 0.9135], ["H", "1a", 0.9295, 0.6941, 0.1726], ["H", "1a", 0.9512, 0.1751, 0.4942]], "relaxed_in": "r²SCAN+rVV10", "starting_structure": "a measured one from the Crystallography Open Database"}, "ground_state": {"method": "r²SCAN+rVV10", "program": "dft", "energy_above_hull_meV_per_atom": 118, "band_gap_eV": 3.87, "magnetic_order": "none"}, "notes_on_the_results": {"notes": ["Spin–orbit coupling doesn't change the gap in r²SCAN on this structure, and so is taken not to change HSE06's.", "The remaining notes are on the crystal's structure and ground state.", "Its volume ends 5% smaller than in the measured structure from which it began. The calculation leaves out thermal and zero-point expansion."]}, "run_times": {"this_property": ["HSE06 single point with band energies (71 atoms, 12 k-points, bands at 6 k-points): 43 s on 16 vCPUs (AMD EPYC).", "r²SCAN single point, 2 runs (71 atoms): 18 s (3×3×3 k-mesh) and 1.9 min (80 k-points) on 16 vCPUs.", "r²SCAN single point with band energies, 2 runs (71 atoms, 3×3×3 k-mesh): 18 s (bands at 14 k-points) and 45 s (bands at 76 k-points) on 16 vCPUs (AMD EPYC).", "r²SCAN+SOC single point with band energies (71 atoms, 3×3×3 k-mesh, with a search for the band edges over many further k-points): 2.7 min on 16 vCPUs (AMD EPYC).", "Together these used 1.8 vCPU-hours.", "Of these, the runs added for a study of the band edges with spin–orbit coupling (methods run: r²SCAN, r²SCAN+SOC) used 96 vCPU-minutes.", "A calculation may also rest on runs that weren't added for it."]}}